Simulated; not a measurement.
{"formula": "BaRhZn2", "space_group": "R-3m", "property": "plasma frequency and Fermi velocity", "method": {"name": "r²SCAN", "program": "The DFT code and BoltzTraP2 26.3.1", "known_error": "In our tests on 28 metals, its plasma frequencies missed the measured ones by 13% in the median and were mostly too high, most of all in the magnets Fe and FeSn, at 1.7 and 2.6 times the measured."}, "notes": ["BoltzTraP2 interpolated the bands from 5538 irreducible k-points. The sums over the Fermi surface are at 300 K, without spin–orbit coupling. The plasma frequency is Drude's, unscreened. All electrons are taken to have one mean free path λ, which isn't calculated. Correlations that make electrons heavier are left out."], "values": {"plasma_frequency_eV": 4.19, "rms_fermi_velocity_1e5_m_per_s": 5.77, "resistivity_times_mean_free_path_1e-16_ohm_m2": 17.3, "lowest_plasma_frequency_eV": 2.11, "highest_plasma_frequency_eV": 4.91, "resistivity_times_mean_free_path_along_best_axis_1e-16_ohm_m2": 13.0, "resistivity_times_mean_free_path_along_worst_axis_1e-16_ohm_m2": 50.1}, "structure": {"cell": {"a": 4.351, "c": 17.174}, "sites": [["Ba", "3a", 0, 0, 0], ["Rh", "3b", 0, 0, 0.5], ["Zn", "6c", 0, 0, 0.192]], "relaxed_in": "r²SCAN", "starting_structure": "a calculated one from the Alexandria database"}, "ground_state": {"method": "r²SCAN", "program": "dft", "energy_above_hull_meV_per_atom": 23, "magnetic_order": "none"}, "notes_on_the_results": {"notes": ["The plasma frequency is 4.91 eV in the ab plane and 2.11 along c, with a root mean square of 4.19. On their own k-mesh, these sums have 0.47 states per eV and atom at the Fermi level.", "The resistivity times λ is 13.0 × 10⁻¹⁶ Ω m² in the ab plane and 50.1 along c, with a harmonic mean of 17.3.", "The remaining notes are on the crystal's structure and ground state.", "Another structure of this formula, one from Alexandria in space group Cmcm, lies 11 meV per atom below the crystal."]}, "run_times": {"this_property": ["r²SCAN single point with band energies, 6 runs (4 atoms, 500 k-points): from 7 s (bands at 98 k-points) to 16 s (bands at 320 k-points) on 4 vCPUs (AMD EPYC), summing to 70 s.", "r²SCAN single point with band energies, 4 runs (4 atoms, 500 k-points): from 8 s (bands at 638 k-points) to 14 s (bands at 2,769 k-points) on 16 vCPUs, summing to 48 s.", "BoltzTraP2, band interpolation and Boltzmann transport, 4 runs (4 atoms, 4 bands): from 7 s (98 irreducible k-points) to 36 s (1,794 irreducible k-points) on 4 vCPUs (Intel Xeon), summing to 58 s.", "BoltzTraP2, band interpolation and Boltzmann transport (4 atoms, 4 bands, 5,538 irreducible k-points): 2.0 min on 32 vCPUs (Intel Xeon).", "Together these used 87 vCPU-minutes."]}}